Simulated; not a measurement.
{"formula": "PtAl2Br8", "space_group": "C2/m", "property": "spin–orbit splittings at the band edges", "method": {"name": "r²SCAN with spin–orbit coupling", "program": "dft", "known_error": "In our tests on 11 semiconductors with no atom heavier than tellurium, r²SCAN's split-off energies were typically 5% under the measured ones (in Carrier and Wei, arXiv:cond-mat/0403409), while its gaps are usually too narrow, and its spin splittings have had only one test against measurement (Sakano et al., arXiv:1205.3005)."}, "notes": ["The bands, and so the gap, were made self-consistent with spin–orbit coupling, with no atom moved.", "The crystal has an inversion, which with time reversal keeps every level twofold, so no band's spins are split.", "Coordinates of k are in the reciprocal axes of the conventional cell.", "The remaining notes are on the crystal's structure and ground state.", "In a crystal of molecules, the gap in r²SCAN+rVV10 was typically 35 to 45% narrower than by G₀W₀ in our tests.", "With spin–orbit coupling a gap in r²SCAN+rVV10 is usually too narrow, so it needn't be nearer the real one than the gap without."], "caution": "Some of these results are doubtful; see the notes after them.", "structure": {"cell": {"a": 12.527, "b": 7.669, "c": 7.199, "beta": 95.35}, "sites": [["Pt", "2a", 0, 0, 0], ["Al", "4i", 0.2133, 0, 0.3275], ["Br", "4i", 0.1645, 0, 0.6227], ["Br", "4i", 0.3906, 0, 0.3022], ["Br", "8j", 0.1204, 0.2231, 0.1453]], "relaxed_in": "r²SCAN+rVV10", "starting_structure": "a calculated one, made by putting other elements into a structure from the Materials Project or the Crystallography Open Database and relaxing it with the learned potential PET-OMat"}, "values": {"r²SCAN_gap_without_the_coupling_eV": 2.19, "r²SCAN_gap_with_the_coupling_eV": 1.98, "valence_top_at": "zone-boundary point k = (1, 0, 0)", "conduction_bottom_at": "zone-boundary point k = (0.5, 0.5, 0)", "valence_spin_splitting_meV": 0, "valence_spin_splitting_coefficient_α_eV_Å": 0, "conduction_spin_splitting_meV": 0, "conduction_spin_splitting_coefficient_α_eV_Å": 0}, "ground_state": {"method": "r²SCAN+rVV10", "program": "dft", "energy_above_hull_meV_per_atom": 33, "magnetic_order": "none"}, "notes_on_the_results": {"notes": ["Without the coupling, the valence edge at the zone-boundary point k = (1, 0, 0) has three levels within 183 meV. With it, the second pair of levels there lies 118 meV lower than the first, and the third 651 meV lower. The closest fit to one threefold level has a split-off energy of 577 meV. That doesn't count as a value, since without the coupling another level lies 423 meV lower, and the coupling here may be strong enough to mingle the two.", "Without the coupling, the conduction edge isn't a threefold level that lies clear of the other bands, so it gets no split-off energy.", "The remaining notes are on the crystal's structure and ground state.", "The crystal's relaxation moved far from the starting structure."]}, "run_times": {"this_property": ["r²SCAN single point, 2 runs (11 atoms): 9 s (30 k-points) and 19 s (135 k-points) on 4 vCPUs (Intel Xeon).", "r²SCAN single point with band energies, 2 runs (11 atoms, 30 k-points): 7 s (bands at 76 k-points) and 16 s (bands at 73 k-points) on 16 vCPUs (Intel Xeon).", "r²SCAN+SOC single point with band energies (11 atoms, 30 k-points, with a search for the band edges over many further k-points): 15 s on 16 vCPUs (Intel Xeon).", "Together these used 12 vCPU-minutes."]}}